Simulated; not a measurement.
{"formula": "La2MgCo", "space_group": "P4/mmm", "property": "optical response and colour of a metal", "method": {"name": "r²SCAN", "program": "dft", "known_error": "In our tests on 21 metals, its reflectance near 633 nm missed the measured one by 4 percentage points in the median, but by 19 to 28 in copper, TiN and AuAl₂, and in an earlier test by 38 in VN."}, "notes": ["The spectrum is that of independent particles, without local fields or spin–orbit coupling. The free electrons' damping isn't calculated, but taken as 0.1 eV. The transitions between bands are smeared by 0.1 eV, and their lifetimes, which would smooth peaks and dips, are left out.", "A reflectance is a flat surface's at normal incidence, and the colour is that of its mirror reflection in daylight. They and ε are means over polarisations. The film is free-standing and has that mean ε, and the sunlight is AM1.5G. The sphere is far smaller than the wavelength, and a value for a range is a mean over photon energy.", "These are the figures of the magnetic order that is given, and can change much with that order. The plasma energy and colour can be far off if the moments are false. r²SCAN misplaces the f levels of La, so the transitions from or to them are unreliable.", "The lowest plasmon is taken as the first energy at which ε₁ rises through zero with an ε₂ under 2, or under 5 if that zero is sharp. The strongest peak of energy loss can lie far higher. Over 8 eV ε₁ often grazes zero, so the plasmon can be many eV wide, and another zero could have counted. Its energy hasn't been tested against measurement.", "The remaining notes are on the crystal's structure and ground state.", "r²SCAN puts the magnetic metals Cr, Fe and Co too low in energy beside many of their compounds, so one that has been made can seem unstable, most of all where that element is among its competing phases.", "r²SCAN can give a metal moments that are too large, or that the real one lacks, and can choose the wrong order."], "structure": {"cell": {"a": 3.598, "c": 8.467}, "sites": [["La", "2g", 0, 0, 0.2965], ["Mg", "1c", 0.5, 0.5, 0], ["Co", "1d", 0.5, 0.5, 0.5]], "relaxed_in": "r²SCAN", "starting_structure": "a calculated one from the Alexandria database"}, "values": {"unscreened_plasma_energy_of_free_electrons_eV": 4.04, "least_unscreened_plasma_energy_over_polarisations_eV": 3.2, "polarisation_of_plasmon_and_onset": "across c", "lowest_plasmon_eV": 11.09, "interband_onset_eV": null, "reflectance_percent": {"450 nm": 59, "550 nm": 56, "633 nm": 56, "650 nm": 56}, "permittivity_at_633_nm": {"ε1": -1.7, "ε2": 21}, "interband_ε2": {"0.5 eV": 41, "0.75 eV": 32, "1 eV": 29, "1.25 eV": 22, "1.5 eV": 20, "2 eV": 20, "3 eV": 10, "5 eV": 5.0}, "plasmonic_quality_−ε1/ε2_at_633_nm": 0.08, "colour_CIELAB": {"L*": 80, "a*": -1, "b*": -3, "C*": 3}, "sunlight_absorbed_by_an_opaque_piece_percent": 42, "daylight_through_a_10_nm_film_percent": 22, "width_of_hyperbolic_range_eV": 0.0, "absorption_of_a_small_sphere_in_water_um2_per_um3": {"400 to 700 nm": 16, "700 to 1350 nm": 6.0}, "mean_interband_ε2_from_800_to_2500_nm": 28}, "ground_state": {"method": "r²SCAN", "program": "dft", "energy_above_hull_meV_per_atom": 53, "magnetic_order": "ferromagnetic"}, "notes_on_the_results": {"notes": ["The free electrons' plasma energy is 4.04 eV (4.4 across c and 3.2 along c). The plasmon is given for light polarised across c, where the crystal conducts best. That polarisation's ε₁ first rises through zero at 1.42 eV, but with an ε₂ of 18 that is too damped to count as a plasmon. The lowest zero that is sharp, or has little loss, is the plasmon at 11.09 eV.", "For light polarised across c, the ε₂ of the transitions between bands is already over 1 at 0.3 eV, the lowest energy that is looked at, so no onset is given. A clear window, in which it stays under 1 just above the plasmon, is looked for only where the plasmon lies under 5 eV.", "At 633 nm, by axis, ε is 0.37 + 20i across c and −5.9 + 22i along c. Depending on the polarisation, it reflects 53% across c and 61% along c, a contrast of 7 points by the unrounded values.", "The absorption of a small sphere of it in water has no strong, clear peak between 0.5 and 5 eV, but rises to 105 μm² per μm³ by 5 eV. The sphere's plasmon needs ε₁ near −3.5 and a small ε₂.", "From 1.72 eV to 2.27 eV, ε₁ is negative for one polarisation and positive for another, and that is the widest of several such stretches. But to count as hyperbolic it has to be larger in size than ε₂ in both, and no such range is 0.05 eV wide. Within that stretch it comes nearest at 2.16 eV, where ε is 2.9 + 20i across c and −5.4 + 17i along c."]}, "run_times": {"this_property": ["r²SCAN single point with independent-particle optics (4 atoms, 1,936 k-points, 484-point k-mesh for the optics, 87 bands, k·p interpolation between the k-points, spin-polarised): 2.9 min on 4 vCPUs (Intel Xeon)."]}}